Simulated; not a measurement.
{"series": "Core levels of the products of the adsorption of the radicals CH3, NH2, OH and F on amorphous SiO₂ with 4.1 Si–CH₃ per nm²", "what_changes": "the element", "about": "These values are gathered from the members' own records, and the series may have further members that aren't given here. A pair of members is compared in the methods that have both. The methods disagree on it if two put it in opposite orders, each by more than any stated margin, and it's otherwise too close to tell if one is within that margin. Signs are counted likewise. A percentage is null where the mean size is within the margin. Agreement between methods doesn't show that they're right.", "quantities": [{"quantity": "shift from the substrate's own line, of a surface atom that the species has changed, in eV", "methods_and_checks": ["Plane-wave PAW DFT in VASP 6.6.1, as the difference of total energies with and without a core hole, corrected on a surface for the hole's periodic images. Each functional takes the same structure, which r²SCAN+rVV10 in our DFT code relaxed, mostly from a learned potential's proposal. Each element's binding energies are tied to one measured line, so the functionals' agreement on their size shows little, and it's their changes between members that test them. The runs have a frozen core, and on our test molecules r²SCAN's 2p shifts of Al, Si, P and S were on average 6 to 7% larger than all-electron PySCF's, by up to 0.6 eV, and some metals' were off by as large a share or more. A small shift whose initial- and final-state parts nearly cancel can be off by a larger one. A member with unlike atoms of an element gives the sort that its note names. Unless the quantity names an element, that atom can be of another element from one member to the next, as the one that binds comes first. Outside metals each face has its own zero, its vacuum level, so a change of binding energy between faces includes that of their potentials, and spectra wouldn't show it as it stands. Members can differ in their site and coverage, and their own records have the known errors."], "members": [{"member": "OH", "note": "2p3/2 of surface Si bonded to 2 O and C, and to O of the species; its sort is unchecked against measurements", "r²SCAN": -0.63, "HSE06": -0.62, "PBEsol": -0.55}, {"member": "F", "note": "2p3/2 of surface Si bonded to 3 O, and to F of the species; its sort is unchecked against measurements", "r²SCAN": 0.43, "HSE06": 0.45, "PBEsol": 0.42}], "agreement": {"margin": 0.1, "all methods": {"on_each_member's_sign": {"agree": 2, "disagree": 0}, "on_each_pair's_order": {"agree": 1, "disagree": 0}}, "HSE06 against r²SCAN": {"on_each_member's_sign": {"agree": 2, "disagree": 0}, "on_each_pair's_order": {"agree": 1, "disagree": 0}, "mean_difference": 0.015, "mean_absolute_difference_as_percent_of_the_mean_size": 2.8, "mean_absolute_difference_in_changes_between_members_as_percent_of_their_mean_size": 0.9}, "PBEsol against r²SCAN": {"on_each_member's_sign": {"agree": 2, "disagree": 0}, "on_each_pair's_order": {"agree": 1, "disagree": 0}, "mean_difference": 0.035, "mean_absolute_difference_as_percent_of_the_mean_size": 8.5, "mean_absolute_difference_in_changes_between_members_as_percent_of_their_mean_size": 8.5}}}]}